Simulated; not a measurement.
{"formula": "HfNiRh2", "space_group": "P4/mmm", "property": "optical response and colour of a metal", "method": {"name": "r²SCAN", "program": "dft", "known_error": "In our tests on 21 metals, its reflectance near 633 nm missed the measured one by 4 percentage points in the median, but by 19 to 28 in copper, TiN and AuAl₂, and in an earlier test by 38 in VN."}, "notes": ["The spectrum is that of independent particles, without local fields or spin–orbit coupling. The free electrons' damping isn't calculated, but taken as 0.1 eV. The transitions between bands are smeared by 0.1 eV, and their lifetimes, which would smooth peaks and dips, are left out.", "A reflectance is a flat surface's at normal incidence, and the colour is that of its mirror reflection in daylight. They and ε are means over polarisations. The film is free-standing and has that mean ε, and the sunlight is AM1.5G. The sphere is far smaller than the wavelength, and a value for a range is a mean over photon energy. The dip is the lowest clear local minimum from 390 to 750 nm, and its place is only rough.", "These are the figures of the magnetic order that is given, and can change much with that order. The plasma energy and colour can be far off if the moments are false.", "The lowest plasmon is taken as the first energy at which ε₁ rises through zero with an ε₂ under 2, or under 5 if that zero is sharp. The strongest peak of energy loss can lie far higher. Over 8 eV ε₁ often grazes zero, so the plasmon can be many eV wide, and another zero could have counted. Its energy hasn't been tested against measurement.", "The remaining notes are on the crystal's structure and ground state.", "r²SCAN can give a metal moments that are too large, or that the real one lacks, and can choose the wrong order."], "values": {"unscreened_plasma_energy_of_free_electrons_eV": 4.94, "least_unscreened_plasma_energy_over_polarisations_eV": 4.73, "polarisation_of_plasmon_and_onset": "none, as they are those of the mean ε", "lowest_plasmon_eV": 10.12, "interband_onset_eV": null, "reflectance_percent": {"450 nm": 59, "550 nm": 51, "633 nm": 45, "650 nm": 44}, "permittivity_at_633_nm": {"ε1": 11, "ε2": 15}, "dip_in_reflectance": {"wavelength_nm": 650, "reflectance_percent": 44}, "interband_ε2": {"0.5 eV": 25, "0.75 eV": 37, "1 eV": 39, "1.25 eV": 32, "1.5 eV": 21, "2 eV": 15, "3 eV": 26, "5 eV": 9.3}, "colour_CIELAB": {"L*": 76, "a*": -2, "b*": -8, "C*": 8}, "sunlight_absorbed_by_an_opaque_piece_percent": 43, "daylight_through_a_10_nm_film_percent": 20, "width_of_hyperbolic_range_eV": 0.0, "absorption_of_a_small_sphere_in_water_um2_per_um3": {"400 to 700 nm": 8.7, "700 to 1350 nm": 5.4}, "mean_interband_ε2_from_800_to_2500_nm": 32}, "structure": {"cell": {"a": 3.916, "c": 3.743}, "sites": [["Hf", "1a", 0, 0, 0], ["Ni", "1c", 0.5, 0.5, 0], ["Rh", "2e", 0, 0.5, 0.5]], "relaxed_in": "r²SCAN", "starting_structure": "a calculated one from the Alexandria database"}, "ground_state": {"method": "r²SCAN", "program": "dft", "energy_above_hull_meV_per_atom": 2, "magnetic_order": "ferromagnetic"}, "notes_on_the_results": {"notes": ["The free electrons' plasma energy is 4.94 eV (5.0 across c and 4.7 along c). The mean ε₁ first rises through zero at 1.63 eV, but with an ε₂ of 17 that is too damped to count as a plasmon. The lowest zero that is sharp, or has little loss, is the plasmon at 10.12 eV.", "Up to 8 eV, the mean ε₂ of the transitions between bands has local peaks of 39 at 1.0 eV and 32 at 2.7 eV. It is already over 1 at 0.3 eV, the lowest energy that is looked at, so no onset is given. A clear window, in which it stays under 1 just above the plasmon, is looked for only where the plasmon lies under 5 eV.", "Between 0.5 and 5 eV, a small sphere of it in water absorbs with its most prominent peak at 1.73 eV, where its cross-section for each volume is 9.4 μm² per μm³ and ε is −0.45 + 16i for the polarisation that absorbs most. By 5 eV that cross-section has risen further, to 52. The sphere's plasmon needs ε₁ near −3.5 and a small ε₂.", "From 3.11 eV to 3.55 eV, ε₁ is negative for one polarisation and positive for another, and that is the widest of several such stretches. But to count as hyperbolic it has to be larger in size than ε₂ in both, and no such range is 0.05 eV wide. Within that stretch it comes nearest at 3.40 eV, where ε is 2.9 + 19i across c and −5.8 + 22i along c."]}, "run_times": {"this_property": ["r²SCAN single point with independent-particle optics (4 atoms, 3,456 k-points, 39 empty bands, spin-polarised): 38 min on 4 vCPUs (AMD EPYC)."]}}